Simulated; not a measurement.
{"material": "amorphous AlPO₄ on monolayer MoS₂", "family": "amorphous insulators on monolayer channels", "design": {"channel": "MoS2", "host": "P", "guest": "Al", "share": 0.5, "nitrogen": 0}, "what": "one cell of amorphous AlPO₄", "formula": "Al19O76P19", "method": "Quenched from the melt with the learned potential PET-MAD, which also gave the vibrations, and relaxed with its cell in r²SCAN (our DFT code). The gap with vibrations is from one snapshot, so its difference from the gap at rest is noisy. A gap is at Γ. It passes over one filled level for every 20 anions, and up to as many empty ones that are spread over fewer than ten atoms. The optical permittivity is from r²SCAN in VASP.", "check_against_measurements": {"summary": "This method failed its check, against 20 barriers for holes by photoemission on MoS₂ and WS₂ of one or more layers. A change of insulator was 1.31 eV off (root mean square), where 0.5 was allowed and predicting no change gives 1.28. The values were 1.0 eV off, and the worst, one each of TiO₂ and ZnO, 2.5 eV. Three changes of channel on silica were 0.95 eV off, against 0.57. Six conduction edges by internal photoemission were from 0.4 eV too low to 1.4 eV too high. These figures are from before hydrogen was tethered to the anions in the melt. The channel's gap, which the barrier for electrons subtracts, is unchecked, as are the density, the permittivity and the bonds.", "properties": {}}, "caveats": ["By our own rule, a cell is partly crystallised if its cations' strongest Bragg peak is over half a perfect crystal's. Glassy ones have 0.15 to 0.4 of it, and some lie between.", "The hybrid's gaps of these glasses can miss those of real films by about 2 eV either way. Silica's is 9.9 eV against a measured 8.9 (Afanas'ev and Stesmans, 2000)."], "quench_ps": 13.8, "partly_crystallised": false, "density_g_cm3": 2.282, "optical_permittivity_zz": 2.187, "gap_ev": {"r2scan": 5.24, "hse06": 6.327, "dielectric_dependent_pbe0": 9.228, "dielectric_dependent_pbe0_with_vibrations": 8.977}, "cations": {"Al": {"anions_around": 4.105, "median_bond_angstrom": 1.777}, "P": {"anions_around": 4.0, "median_bond_angstrom": 1.529}}, "largest_force_left_ev_angstrom": 0.021, "structure_from_learned_potential": {"lattice_angstrom": [[11.973, 0.0, 0.0], [0.0, 11.973, 0.0], [0.0, 0.0, 11.973]], "sites_fractional": [["P", 0.3781, 0.53, 0.721], ["Al", 0.4352, 0.7735, 0.9361], ["Al", 0.6453, 0.1244, 0.6851], ["Al", 0.9627, 0.9692, 0.3533], ["P", 0.4926, 0.944, 0.5136], ["O", 0.4452, 0.1118, 0.2919], ["O", 0.582, 0.2256, 0.6011], ["O", 0.4973, 0.8662, 0.6276], ["P", 0.8932, 0.5023, 0.0653], ["O", 0.5098, 0.8391, 0.8321], ["O", 0.5239, 0.2259, 0.1083], ["O", 0.2565, 0.1111, 0.1862], ["Al", 0.7983, 0.5787, 0.2699], ["O", 0.4509, 0.8805, 0.4191], ["O", 0.6669, 0.2233, 0.2992], ["O", 0.0278, 0.5021, 0.733], ["O", 0.3051, 0.5101, 0.2858], ["O", 0.735, 0.8676, 0.0707], ["O", 0.4719, 0.5495, 0.7957], ["Al", 0.0466, 0.5348, 0.588], ["O", 0.1041, 0.3711, 0.3346], ["P", 0.9146, 0.7343, 0.4581], ["Al", 0.6446, 0.3709, 0.3157], ["Al", 0.733, 0.9152, 0.4527], ["O", 0.3419, 0.2004, 0.7117], ["O", 0.5811, 0.3954, 0.0028], ["O", 0.3023, 0.6888, 0.44], ["O", 0.1834, 0.5582, 0.5498], ["O", 0.0105, 0.4091, 0.5181], ["Al", 0.2357, 0.3897, 0.261], ["O", 0.9751, 0.8268, 0.3938], ["P", 0.2311, 0.6245, 0.8876], ["P", 0.6621, 0.3077, 0.5424], ["O", 0.4081, 0.8668, 0.0545], ["O", 0.7557, 0.271, 0.9975], ["O", 0.6843, 0.6606, 0.2307], ["O", 0.9834, 0.6668, 0.5411], ["P", 0.8373, 0.994, 0.735], ["O", 0.4271, 0.0472, 0.5518], ["P", 0.4426, 0.772, 0.1331], ["O", 0.6546, 0.0316, 0.1784], ["P", 0.2637, 0.6598, 0.5566], ["O", 0.5992, 0.3777, 0.4567], ["P", 0.5034, 0.3511, 0.1044], ["P", 0.7071, 0.386, 0.9735], ["O", 0.1687, 0.316, 0.7193], ["O", 0.5151, 0.6571, 0.3492], ["O", 0.0672, 0.0428, 0.423], ["O", 0.1042, 0.352, 0.9312], ["P", 0.0394, 0.3207, 0.4307], ["P", 0.1619, 0.1087, 0.4723], ["O", 0.8365, 0.0584, 0.0593], ["O", 0.8952, 0.5885, 0.1569], ["O", 0.377, 0.597, 0.6101], ["O", 0.1827, 0.3564, 0.1239], ["O", 0.011, 0.1677, 0.0815], ["Al", 0.3246, 0.0687, 0.653], ["O", 0.8989, 0.6898, 0.7589], ["O", 0.2283, 0.7515, 0.6295], ["O", 0.3578, 0.4034, 0.683], ["O", 0.9478, 0.3945, 0.1003], ["O", 0.7194, 0.3825, 0.6301], ["O", 0.5429, 0.8119, 0.2096], ["O", 0.3221, 0.278, 0.3028], ["O", 0.5447, 0.4063, 0.2111], ["O", 0.1269, 0.2345, 0.4903], ["O", 0.6175, 0.9844, 0.5087], ["O", 0.8261, 0.8036, 0.5339], ["Al", 0.3659, 0.6325, 0.3221], ["P", 0.3229, 0.1517, 0.2803], ["Al", 0.5704, 0.1427, 0.2223], ["O", 0.9425, 0.2488, 0.4], ["O", 0.9316, 0.5438, 0.9527], ["O", 0.308, 0.7237, 0.8905], ["O", 0.8266, 0.0174, 0.3956], ["O", 0.7545, 0.2358, 0.4916], ["O", 0.1121, 0.6644, 0.8774], ["Al", 0.058, 0.3067, 0.0636], ["P", 0.2916, 0.309, 0.7512], ["Al", 0.8053, 0.1811, 0.3648], ["P", 0.6033, 0.7318, 0.2966], ["O", 0.1944, 0.066, 0.5867], ["O", 0.9162, 0.3072, 0.7784], ["O", 0.859, 0.0613, 0.8405], ["O", 0.5598, 0.0262, 0.7495], ["O", 0.9743, 0.9999, 0.2095], ["O", 0.8617, 0.1742, 0.2269], ["O", 0.3615, 0.9669, 0.7531], ["O", 0.8563, 0.6556, 0.3805], ["O", 0.267, 0.1032, 0.3987], ["O", 0.9423, 0.9368, 0.686], ["Al", 0.7582, 0.1432, 0.9143], ["Al", 0.8661, 0.8043, 0.6885], ["Al", 0.7781, 0.3324, 0.7542], ["P", 0.4826, 0.9255, 0.7445], ["O", 0.4868, 0.6859, 0.0464], ["O", 0.7248, 0.4271, 0.8565], ["O", 0.7765, 0.065, 0.6462], ["O", 0.2585, 0.5558, 0.7762], ["O", 0.3886, 0.3855, 0.0717], ["O", 0.3154, 0.3294, 0.8735], ["O", 0.7624, 0.8884, 0.7532], ["Al", 0.0468, 0.3618, 0.7935], ["Al", 0.2551, 0.3931, 0.9959], ["O", 0.7623, 0.4731, 0.0547], ["O", 0.6996, 0.2098, 0.7942], ["Al", 0.9855, 0.6071, 0.8306], ["O", 0.7642, 0.4459, 0.3022], ["P", 0.9253, 0.101, 0.1481], ["P", 0.7115, 0.9867, 0.0722], ["O", 0.352, 0.7271, 0.2081], ["O", 0.6702, 0.8094, 0.3726], ["O", 0.2471, 0.5413, 0.9814], ["O", 0.6606, 0.0475, 0.9708]]}, "structure_after_r2scan": {"lattice_angstrom": [[11.917, -0.077, -0.101], [-0.077, 11.509, 0.157], [-0.101, 0.157, 12.296]], "sites_fractional": [["P", 0.3786, 0.5395, 0.724], ["Al", 0.4373, 0.7789, 0.9465], ["Al", 0.6458, 0.1302, 0.6803], ["Al", 0.9624, 0.9707, 0.3578], ["P", 0.4976, 0.9354, 0.5277], ["O", 0.4421, 0.0941, 0.2868], ["O", 0.5917, 0.2309, 0.5867], ["O", 0.5049, 0.8561, 0.6414], ["P", 0.8944, 0.5139, 0.0624], ["O", 0.5202, 0.8354, 0.8437], ["O", 0.5227, 0.2237, 0.1102], ["O", 0.2423, 0.0879, 0.2013], ["Al", 0.8016, 0.5779, 0.2651], ["O", 0.4538, 0.8688, 0.4376], ["O", 0.659, 0.217, 0.3051], ["O", 0.0306, 0.4994, 0.7332], ["O", 0.3073, 0.5092, 0.2792], ["O", 0.719, 0.8564, 0.0648], ["O", 0.4736, 0.559, 0.7973], ["Al", 0.0487, 0.5263, 0.5899], ["O", 0.108, 0.374, 0.3328], ["P", 0.9115, 0.7262, 0.4586], ["Al", 0.6448, 0.3719, 0.3107], ["Al", 0.7327, 0.913, 0.4531], ["O", 0.3443, 0.1971, 0.72], ["O", 0.5813, 0.3984, 0.9999], ["O", 0.2991, 0.6834, 0.4373], ["O", 0.1863, 0.5539, 0.5572], ["O", 0.0137, 0.4019, 0.5129], ["Al", 0.2361, 0.3854, 0.2556], ["O", 0.972, 0.8216, 0.3936], ["P", 0.2299, 0.6349, 0.8827], ["P", 0.6734, 0.3201, 0.5339], ["O", 0.412, 0.879, 0.0565], ["O", 0.756, 0.2731, 0.9899], ["O", 0.6824, 0.6588, 0.2324], ["O", 0.9817, 0.658, 0.5409], ["P", 0.8336, 0.9957, 0.7349], ["O", 0.4333, 0.0429, 0.5624], ["P", 0.4374, 0.7798, 0.1382], ["O", 0.6535, 0.0259, 0.1756], ["P", 0.2637, 0.6631, 0.5533], ["O", 0.6098, 0.3945, 0.4492], ["P", 0.505, 0.3541, 0.1015], ["P", 0.7068, 0.3929, 0.9681], ["O", 0.1669, 0.3092, 0.7267], ["O", 0.513, 0.6532, 0.3467], ["O", 0.0733, 0.0321, 0.4294], ["O", 0.103, 0.3504, 0.9323], ["P", 0.0462, 0.3161, 0.4264], ["P", 0.1702, 0.0998, 0.4757], ["O", 0.8335, 0.048, 0.0638], ["O", 0.8941, 0.6002, 0.1528], ["O", 0.3789, 0.6077, 0.6136], ["O", 0.1833, 0.355, 0.1213], ["O", 0.0039, 0.1676, 0.0849], ["Al", 0.3295, 0.063, 0.6589], ["O", 0.8902, 0.681, 0.7501], ["O", 0.2264, 0.7636, 0.6131], ["O", 0.3554, 0.4078, 0.6903], ["O", 0.9496, 0.402, 0.0983], ["O", 0.727, 0.3934, 0.625], ["O", 0.5412, 0.8171, 0.2121], ["O", 0.3222, 0.2679, 0.2949], ["O", 0.5485, 0.4117, 0.2039], ["O", 0.1379, 0.2315, 0.4857], ["O", 0.6231, 0.9782, 0.5193], ["O", 0.825, 0.7994, 0.5314], ["Al", 0.3627, 0.6355, 0.3217], ["P", 0.3194, 0.1353, 0.283], ["Al", 0.5674, 0.1346, 0.2224], ["O", 0.9525, 0.2371, 0.3915], ["O", 0.9359, 0.5588, 0.9539], ["O", 0.3088, 0.7373, 0.892], ["O", 0.8264, 0.02, 0.3979], ["O", 0.7679, 0.2537, 0.4825], ["O", 0.1116, 0.6765, 0.8647], ["Al", 0.0556, 0.3089, 0.0625], ["P", 0.2913, 0.3072, 0.7579], ["Al", 0.806, 0.1857, 0.3606], ["P", 0.6025, 0.731, 0.2957], ["O", 0.2007, 0.0589, 0.5899], ["O", 0.9104, 0.3077, 0.7859], ["O", 0.8486, 0.0548, 0.8437], ["O", 0.5653, 0.0279, 0.7514], ["O", 0.969, 0.0003, 0.2181], ["O", 0.85, 0.1776, 0.2216], ["O", 0.3678, 0.9578, 0.7586], ["O", 0.851, 0.6447, 0.3843], ["O", 0.2756, 0.0923, 0.4061], ["O", 0.9401, 0.9383, 0.6921], ["Al", 0.7491, 0.1443, 0.9073], ["Al", 0.8601, 0.8022, 0.6819], ["Al", 0.7748, 0.343, 0.7535], ["P", 0.4905, 0.92, 0.7523], ["O", 0.4746, 0.6849, 0.0592], ["O", 0.7211, 0.438, 0.8532], ["O", 0.7818, 0.0798, 0.6492], ["O", 0.2598, 0.5675, 0.7753], ["O", 0.3896, 0.3895, 0.0679], ["O", 0.3148, 0.3282, 0.877], ["O", 0.7543, 0.8864, 0.7402], ["Al", 0.046, 0.3558, 0.7978], ["Al", 0.2546, 0.3931, 0.995], ["O", 0.7634, 0.4821, 0.0467], ["O", 0.6915, 0.2173, 0.7902], ["Al", 0.9851, 0.6083, 0.8252], ["O", 0.7721, 0.4357, 0.2887], ["P", 0.9168, 0.1004, 0.1512], ["P", 0.7058, 0.9815, 0.0711], ["O", 0.3453, 0.7422, 0.2139], ["O", 0.6707, 0.8102, 0.3697], ["O", 0.242, 0.5463, 0.9749], ["O", 0.6545, 0.0492, 0.9728]]}, "run_times": ["r²SCAN and HSE06 on the channel in our DFT code, 2 runs (3 to 12 atoms): 8 to 30 s each on 16 vCPUs (AMD EPYC, Intel Xeon).", "melt, quench and vibrations of the glass with PET-MAD, 6 runs (114 atoms): 1,860 to 2,666 s each on 4 vCPUs (AMD EPYC, Intel Xeon).", "r²SCAN relaxation of the glass in our DFT code, 6 runs (114 atoms): 264 to 468 s each on 16 vCPUs (AMD EPYC, Intel Xeon).", "levels of the glass in our DFT code, once with HSE06 and twice with dielectric-dependent PBE0, 6 runs (114 atoms): 201 to 422 s each on 16 vCPUs (AMD EPYC).", "melt and quench of the film with PET-MAD, 16 runs (138 atoms): 1,365 to 2,712 s each on 4 vCPUs (AMD EPYC, Intel Xeon).", "relaxation of the sheet on the film with PET-MAD and D3, 16 runs (174 atoms): 286 to 828 s each on 4 vCPUs (AMD EPYC, Intel Xeon).", "r²SCAN+rVV10 relaxation of the stack in our DFT code, 16 runs (174 atoms): 56 to 280 s each on 16 vCPUs (AMD EPYC, Intel Xeon)."]}